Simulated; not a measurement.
{"formula": "Ca3Cu2O4Cl2", "space_group": "I4/mmm", "property": "relaxed structure and formation energy", "method": {"name": "r²SCAN", "program": "dft", "known_error": "On oxides and halides in our tests, it missed measured formation enthalpies by 0.07 eV per atom and volumes by 1% on average. Its competing phases and elements may have used any of our builds. Put on one zero, their energies agreed within 0.13 meV per atom in nine of ten, but about one magnetic run in fifty ended in another state."}, "notes": ["A learned potential took the relaxation's first steps, and DFT finished it. No distortion of lower symmetry was looked for, except any that an order of spins or orbitals brings, so the crystal may be unstable against one.", "The hull is built from a list of measured and predicted phases of these elements, in the same method. Most of those were relaxed by a learned potential and then loosely by DFT, which in a few left the potential's cell as it was.", "In our tests the cohesive energies of 22 transition metals missed by 0.4 eV per atom on average, and a compound carries its elements' errors in proportion.", "A label such as Ca1 counts that element's sites, in the structure's order.", "The formation energy is relative to fcc Ca, fcc Cu, O₂ molecules and Cl₂ molecules.", "Our list of phases has no other structure of this formula, so none was compared.", "Its gap is called direct or indirect in the zone of the magnetic cell, which is twice as large as the crystal's primitive cell and folds its bands.", "r²SCAN can choose the wrong magnetic order, or give one to a crystal that really has none."], "caution": "Some of these results are doubtful; see the notes after them.", "values": {"formation_energy_eV_per_atom": -2.225, "energy_above_hull_meV_per_atom": 0, "cohesive_energy_eV_per_atom": 4.77, "band_gap_eV": 0.5, "gap_is_direct": false, "least_direct_gap_eV": 1.31, "density_g_per_cm3": 4.0, "volume_Å3_per_atom": 14.42, "magnetic_order": "antiferromagnetic", "kind_of_order_is_decided_in_this_method": true, "net_moment_μB_per_formula_unit": 0.0, "dimensions_of_bonding": 3, "is_polar": false, "nearest_neighbours_Å": {"Cu–O": 1.92, "Ca–O": 2.46, "Cu–Cl": 2.79}, "neighbours": {"Ca1": "8 O at 2.49 Å [CaO₈ cube]", "Ca2": "4 O at 2.46 Å, 5 Cl (4 at 2.96 and 1 at 3.31 Å), 1 Ca at 3.13 Å and 4 Cu at 3.16 Å", "Cu": "4 O at 1.92 Å and 1 Cl at 2.79 Å [CuO₄Cl square pyramid]", "O": "2 Cu at 1.92 Å (176° apart) and 4 Ca (2 at 2.46 and 2 at 2.49 Å)", "Cl": "1 Cu at 2.79 Å and 5 Ca (4 at 2.96 and 1 at 3.31 Å)"}, "shortest_distances_of_other_pairs_Å": {"Cu–Cu": 3.04, "Ca–Cu": 3.11}, "lowest_mixture_of_other_formulas": [{"formula": "Ca2CuO2Cl2", "space_group": "I4/mmm", "share_of_atoms": 0.636, "formation_energy_eV_per_atom": -2.339, "structure_is_from": "the Materials Project"}, {"formula": "Ca2CuO3", "space_group": "Immm", "share_of_atoms": 0.218, "formation_energy_eV_per_atom": -2.418, "structure_is_from": "the Materials Project"}, {"formula": "CaCu3O4", "space_group": "Pm-3n", "share_of_atoms": 0.145, "formation_energy_eV_per_atom": -1.402, "structure_is_from": "the Materials Project"}], "energy_above_that_mixture_meV_per_atom": -5}, "measured": ["The measured band gap is 1.4 eV, at 77 K, by scanning tunnelling spectroscopy, on a single crystal, taken here to be of the form with space group I4/mmm (Ruan et al., arXiv:1701.04190, 2017).", "A measured gap includes the effects of vibrations and of spin–orbit coupling, which usually narrow it, and an optical one is lower again by the exciton's binding. Where the gap is indirect, a value that isn't said to be direct or indirect may be the lowest direct gap.", "Measured: band gap 1.4 eV (single crystal, 77 K, scanning tunnelling spectroscopy)."], "structure": {"cell": {"a": 3.841, "c": 21.506}, "sites": [["Ca", "2a", 0, 0, 0], ["Ca", "4e", 0, 0, 0.1457], ["Cu", "4e", 0, 0, 0.4293], ["O", "8g", 0, 0.5, 0.074], ["Cl", "4e", 0, 0, 0.2997]], "relaxed_in": "r²SCAN", "before_relaxation": {"source": "a calculated one from the Materials Project", "space_group": "I4/mmm", "cell": {"a": 3.877, "c": 21.676}, "sites": [["Ca", "2a", 0, 0, 0], ["Ca", "4e", 0, 0, 0.1471], ["Cu", "4e", 0, 0, 0.4291], ["O", "8g", 0, 0.5, 0.0749], ["Cl", "4e", 0, 0, 0.2985]]}}, "notes_on_the_results": {"notes": ["Through its 8 O, Ca1 shares faces with 2 Ca, edges with 4 Ca and 8 Cu, and corners with 8 Ca. Through its 4 O and 5 Cl, Ca2 shares faces with 5 Ca and 4 Cu, edges with 4 Ca, and corners with 8 Ca and 1 Cu. Through its 4 O and 1 Cl, Cu shares faces with 4 Ca, edges with 4 Ca, and corners with 1 Ca and 4 Cu (Cu–O–Cu 176°).", "The relaxed crystal is itself among the listed phases, one from the Materials Project, and the Materials Project or the COD lists a sample in its space group.", "Without a U, the gap in r²SCAN of a compound with moments on an open d shell can be several times too narrow."]}, "run_times": {"relaxation_and_ground_state": ["r²SCAN single point, 9 runs: from 7 s (11 atoms, 200 k-points, light settings) to 19 s (22 atoms, 64 k-points, spin-polarised, light settings) on 4 vCPUs (AMD EPYC), summing to 1.8 min.", "r²SCAN single point, 4 runs (22 atoms, spin-polarised, light settings): from 9 s (64 k-points) to 13 s (100 k-points) on 16 vCPUs (AMD EPYC), summing to 42 s.", "r²SCAN relaxation, 7 runs: from 10 s (11 atoms, 256 k-points, spin-polarised, 6 steps) to 19 s (22 atoms, 128 k-points, spin-polarised, 5 steps) on 16 vCPUs (AMD EPYC), summing to 98 s.", "r²SCAN single point with band energies, 4 runs (22 atoms, 128 k-points, spin-polarised): from 15 s (bands at 12 k-points) to 38 s (bands at 34 k-points) on 16 vCPUs (AMD EPYC), summing to 1.8 min.", "Together these used 73 vCPU-minutes."]}}